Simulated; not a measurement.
{"formula": "TlReBr6", "space_group": "C2/c", "property": "relaxed structure and formation energy", "method": {"name": "r²SCAN+rVV10", "program": "our DFT code"}, "notes": ["The values with spin–orbit coupling rest on a further run, with no atom moved and the spins started along c. All the others leave it out. In our tests on six compounds, our DFT code and VASP differed by 0.01 eV per atom on average in the coupling's effect on the formation energy.", "The hull is built from a list of measured and predicted phases of these elements, in the same method. Most of those were relaxed by a learned potential and then loosely by DFT, which in a few left the potential's cell as it was.", "In our tests the cohesive energies of 22 transition metals missed by 0.4 eV per atom on average, and a compound carries its elements' errors in proportion.", "Without spin–orbit coupling, which lowers free atoms of Tl, Pb, Bi and Po, the cohesive energy is too high.", "The states at the Fermi level are averaged over about 0.1 eV.", "A label such as Br1 counts that element's sites, in the structure's order.", "The formation energy is relative to hcp Tl, hcp Re and solid Br₂.", "Our list of phases has no other structure of this formula, so none was compared.", "Without a U, r²SCAN+rVV10 can turn an insulating oxide or halide with moments into a metal.", "The magnetic orders were compared without spin–orbit coupling, which is strong on Re, and can change which is lowest.", "r²SCAN+rVV10 can give a metal moments that are too large, or that the real one lacks, and can choose the wrong order."], "caution": "Some of these results are doubtful; see the notes after them.", "values": {"formation_energy_eV_per_atom": -0.533, "energy_above_hull_meV_per_atom": 10, "cohesive_energy_eV_per_atom": 2.94, "band_gap_eV": 0.0, "states_at_fermi_level_per_eV_per_atom": 0.44, "unenhanced_sommerfeld_coefficient_mJ_per_K2_per_mol_of_atoms": 1.03, "density_g_per_cm3": 6.01, "volume_Å3_per_atom": 30.07, "magnetic_order": "ferromagnetic", "kind_of_order_is_decided_in_this_method": true, "net_moment_μB_per_formula_unit": 2.0, "formation_energy_with_spin_orbit_eV_per_atom": -0.507, "band_gap_with_spin_orbit_eV": 0.0, "states_at_fermi_level_with_spin_orbit_per_eV_per_atom": 0.42, "dimensions_of_bonding": 3, "is_polar": false, "nearest_neighbours_Å": {"Re–Br": 2.47, "Tl–Br": 3.25}, "neighbours": {"Tl": "10 Br at 3.25 to 3.58 Å", "Re": "6 Br (2 at 2.47, 2 at 2.48 and 2 at 2.50 Å) [ReBr₆ octahedron]", "Br1": "1 Re at 2.47 Å and 1 Tl at 3.25 Å (Re–Br–Tl 91°)", "Br2": "1 Re at 2.50 Å and 2 Tl at 3.27 and 3.58 Å", "Br3": "1 Re at 2.48 Å and 2 Tl at 3.27 and 3.46 Å"}, "lowest_mixture_of_other_formulas": [{"formula": "ReBr5", "space_group": "P-1", "share_of_atoms": 0.45, "formation_energy_eV_per_atom": -0.356, "structure_is_from": "OQMD"}, {"formula": "Tl2ReBr6", "space_group": "Fm-3m", "share_of_atoms": 0.45, "formation_energy_eV_per_atom": -0.724, "structure_is_from": "our own calculations"}, {"formula": "TlBr3", "space_group": "C2/m", "share_of_atoms": 0.1, "formation_energy_eV_per_atom": -0.577, "structure_is_by_analogy": true}], "energy_above_that_mixture_meV_per_atom": 10}, "structure": {"cell": {"a": 10.154, "b": 8.428, "c": 11.28, "beta": 94.61}, "sites": [["Tl", "4e", 0, 0.5198, 0.25], ["Re", "4c", 0.25, 0.25, 0], ["Br", "8f", 0.0289, 0.1657, 0.9171], ["Br", "8f", 0.184, 0.2094, 0.2068], ["Br", "8f", 0.1787, 0.4688, 0.5018]], "relaxed_in": "r²SCAN+rVV10", "before_relaxation": {"source": "a calculated one from the Alexandria database", "space_group": "C2/c", "cell": {"a": 11.545, "b": 8.477, "c": 11.205, "beta": 90.15}, "sites": [["Tl", "4e", 0, 0.5166, 0.25], ["Re", "4c", 0.25, 0.25, 0], ["Br", "8f", 0.0674, 0.1578, 0.9047], ["Br", "8f", 0.1648, 0.2023, 0.2014], ["Br", "8f", 0.1734, 0.4728, 0.5017]]}}, "notes_on_the_results": {"notes": ["DFT reaches this structure both by itself and after a learned potential has taken the relaxation's first steps. No distortion of lower symmetry was looked for, except any that an order of spins or orbitals brings, so the crystal may be unstable against one.", "The crystal's relaxation moved far from the starting structure.", "Through its 10 Br, Tl shares faces with 2 Re, edges with 2 Tl and 2 Re, and corners with 4 Tl. Through its 6 Br, Re shares faces with 2 Tl, and edges with 2 Tl."], "on_the_method": {"known_error": "On compounds with a large volume per atom in our tests, it missed measured formation enthalpies by 0.06 eV per atom and volumes by 1.7% on average. Its competing phases and elements may have used any of our builds. Put on one zero, their energies agreed within 0.13 meV per atom in nine of ten, but about one magnetic run in fifty ended in another state."}}, "run_times": {"relaxation_and_ground_state": ["The learned potential PET-MAD, first guess at the structure, which DFT may not use (16 atoms): 15 s on 4 vCPUs (AMD EPYC).", "Our DFT code, r²SCAN+rVV10 single point, 2 runs (16 atoms, 18 k-points, spin-polarised): 30 to 33 s each on 4 vCPUs (Intel Xeon).", "Our DFT code, r²SCAN+rVV10 single point, 19 runs (light settings): from 5 s (16 atoms, 75 k-points) to 60 s (32 atoms, 24 k-points, spin-polarised) on 16 vCPUs, summing to 6.9 min.", "Our DFT code, r²SCAN+rVV10 relaxation, 9 runs (spin-polarised): from 18 s (16 atoms, 32 k-points, 2 steps) to 2.5 min (32 atoms, 120 k-points, 2 steps) on 16 vCPUs, summing to 8.2 min.", "Our DFT code, r²SCAN+rVV10 single point with band energies, 2 runs (16 atoms, 240 k-points, spin-polarised): 16 s (bands at 10 k-points) and 75 s (bands at 154 k-points) on 16 vCPUs.", "Our DFT code, r²SCAN+rVV10 single point with density of states (16 atoms, 48 k-points, 384-point k-mesh for the density of states, spin-polarised): 14 s on 16 vCPUs (AMD EPYC).", "Our DFT code, r²SCAN+rVV10+SOC single point with density of states (16 atoms, 48 k-points, 384-point k-mesh for the density of states): 82 s on 16 vCPUs (Intel Xeon).", "Together these used 4.9 vCPU-hours."]}}